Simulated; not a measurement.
{"formula": "ZrOSe", "space_group": "P4/nmm", "property": "electric field gradients and quadrupole couplings", "method": {"name": "r²SCAN", "program": "dft", "known_error": "In our tests on 74 crystals, 83 quadrupole couplings of various elements lay typically 10% from the measured ones, and within 25% four times in five, though small ones can be far off."}, "notes": ["The gradients are for atoms at rest. Vzz is the tensor's principal value of largest size. A coupling is the size of eQVzz/h, for the isotope's tabulated quadrupole moment Q (Stone, IAEA, INDC(NDS)-0833, 2021)."], "caution": "The crystal's structure or ground state is in some doubt; see the notes after the results.", "values": {"sites": {"Zr": {"Vzz_1e21_V_per_m2": 2.32, "asymmetry": 0.0, "isotope": "91Zr", "quadrupole_coupling_size_MHz": 9.88, "highest_NQR_line_MHz": 2.96}, "O": {"Vzz_1e21_V_per_m2": 1.64, "asymmetry": 0.0, "Vzz_axis": "along c", "isotope": "17O", "quadrupole_coupling_size_MHz": 1.01, "highest_NQR_line_MHz": 0.304}, "Se": {"Vzz_1e21_V_per_m2": -1.06, "asymmetry": 0.0}}}, "structure": {"origin_choice": 2, "cell": {"a": 3.673, "c": 6.682}, "sites": [["Zr", "2c", 0.25, 0.25, 0.1837], ["O", "2a", 0.75, 0.25, 0], ["Se", "2c", 0.25, 0.25, 0.6311]], "relaxed_in": "r²SCAN", "starting_structure": "a calculated one from the Alexandria database"}, "ground_state": {"method": "r²SCAN", "program": "dft", "energy_above_hull_meV_per_atom": 58, "magnetic_order": "none"}, "notes_on_the_results": {"notes": ["By Löwdin's projections, O's p orbital along the axis of Vzz holds 1.64 electrons, and the two across it 1.67 each on average. These counts move charge from anions to cations, so they compare only between sites with like neighbours, and to about 0.03 electron. In our tests an imbalance of under 0.2 electron followed the gradient poorly.", "The remaining notes are on the crystal's structure and ground state.", "Another structure of this formula, one from the Materials Project in space group P2_13, lies 25 meV per atom below the crystal.", "At its size, the gap in r²SCAN is typically 20 to 40% too narrow, by our tests, and can be under half the real one."]}, "run_times": {"this_property": ["r²SCAN single point with electric field gradients (6 atoms, 392 k-points): 5 s on 4 vCPUs (AMD EPYC).", "r²SCAN single point (6 atoms, 392 k-points): 6 s on 4 vCPUs (AMD EPYC).", "Together these used 44 vCPU-seconds."]}}